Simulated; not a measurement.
{"property": "binding energies and charge levels of a defect pair", "host": "zinc-blende BAs", "formula": "BAs", "space_group": "F-43m", "defect": "Be on a site of B next to a vacancy of As", "symbol": "Be_B–v_As", "method": "The defects' values and the gaps are calculated by DFT, and not measured. The main ones are the hybrid HSE06's, with r²SCAN's beside them where those were obtained. The program is the DFT code (and for some runs version 0.2.0), a plane-wave PAW code, at 420 eV, with one mean-value k-point in each supercell. In every functional the cell is held at r²SCAN's lattice, and the host's sites and the distances between them are r²SCAN's. At each charge r²SCAN relaxed many starts in the small cell (sites, bonds made or broken, spins and random moves), and the best of those in the main cell. HSE06 then relaxed the best few at the charges that might be stable, with further starts where a carrier might settle on one atom. In the main cell the lowest states' energies add r²SCAN's change from that k-point to a 2×2×2 mesh. Charged cells have Kumagai and Oba's correction (Phys. Rev. B 89, 195205), by our own code, with the static permittivity. Band edges are the perfect crystal's in the same functional, a hybrid's from a coarse mesh plus r²SCAN's change to a fine one, and they aren't shifted to the measured gap. As a check of the size, r²SCAN's lowest structures were relaxed again in the large cell. There is no spin–orbit coupling, dispersion term or vibrational energy. Each run's spin is collinear and fixed. Open shells with no net spin were tried only on dangling bonds in a covalent crystal, or where some moments had turned over by themselves. Holes on separate anions were mostly tried only with parallel spins, so their net spin is undecided.", "known_error": "Against 60 measured levels of pairs, most of them in Si and none a deep one in an oxide, this method's HSE06 missed by 0.09 eV on average and by at most 0.42, so close levels or spins may be in the wrong order, and 14 of the 60 came out metastable or at or beyond a band's edge. Against 18 measured binding energies HSE06 missed by 0.21 eV on average and by at most 0.74, nearly always binding too strongly. Other functionals' values weren't checked against measurements. Levels in wide-gap oxides and nitrides are probably less sure, since they move with the share of exact exchange. The large cell moved about 95% of r²SCAN's levels and bindings by 0.09 eV or less, though it tends to move a layered host's further. Searching 61 defects again, with three times the random moves, found a lower state in HSE06 for 5 of them, by 0.2 to 0.5 eV, and at 7 of 183 stable charges.", "definitions": "The two parts are nearest neighbours of their kinds of site, and an interstitial lies beside its partner or on an atom beside it. A binding energy is the separate parts' energy less the pair's, so it's positive where they attract. At a fixed charge the parts share it in the cheapest way that their counted states allow, which may leave a hole (h⁺) or an electron (e⁻) to the crystal. At a given Fermi level each has its own stable charge, and electrons come and go at that level. A neutral defect is the lowest of its neutral state and its charged ones with their carriers given to the crystal, at the band's edge or self-trapped. Each charge has the lowest sites, shape and spin that were found for it, so a level may join states on unlike sites. Levels are thermodynamic. Stable charges, structures and unlabelled values are HSE06's. A level at or just beyond an edge is of a localised state, and may lie inside the real gap, above all where HSE06's is too narrow. Another functional's values are for the same charges, from its own valence band, and may lie outside its own gap. They're left out where no such state was obtained in it, or its lowest isn't counted. A state isn't counted if a carrier has over 30% of its weight spread on the far half of the atoms, so shallow, hydrogen-like levels are missing, and such a donor or acceptor shows as charged across the gap. Nor is one in which the host breaks down at an extreme charge, by joining its anions with more holes than the parts bring or by further atoms leaving their sites, though most that have a milder charge's shape do count, as do most pairs with v_O at +2. Such states weren't searched in full. A state's energy is its cell's less the perfect cell's, with its electrons exchanged at the valence band's top and no reservoir for its atoms. Its nearest atoms are in Å from its middle. An atom's moment is the spin in its share of the cell, which can be a neighbour's dangling bond's. A small v is a vacancy.", "notes_with_values_in_HSE06_unless_they_name_another_method": ["Some of these results are doubtful; see the notes after them."], "band_gap_eV": {"HSE06": 1.83, "r2SCAN": 1.38}, "binding_energies": {"at_fixed_charge": [{"reaction": "Be_B(-1) + v_As(+1) → Be_B–v_As(0)", "binding_eV": {"HSE06": 1.43, "r2SCAN": 1.35, "r2SCAN_in_the_large_cell": 1.36}}, {"reaction": "Be_B(-1) + v_As(0) → Be_B–v_As(-1)", "binding_eV": {"HSE06": 1.21, "r2SCAN": 1.09, "r2SCAN_in_the_large_cell": 1.08}}], "by_fermi_level_in_HSE06": [{"fermi_level": "the valence band's top", "reaction": "Be_B(-1) + v_As(+1) → Be_B–v_As(0)", "binding_eV": {"HSE06": 1.43}}, {"fermi_level": "mid-gap", "reaction": "Be_B(-1) + v_As(0) → Be_B–v_As(0) + e⁻", "binding_eV": {"HSE06": 1.39}}, {"fermi_level": "the conduction band's bottom", "reaction": "Be_B(-1) + v_As(-1) → Be_B–v_As(-1) + e⁻", "binding_eV": {"HSE06": 0.48}}], "between_neutral_defects_in_HSE06": {"binding_eV": {"HSE06": 2.3}, "with_their_carriers_in_the_crystal": ["Be_B(-1)"]}}, "stable_charges_in_HSE06": [0, -1], "charge_transition_levels": [{"transition": "(0/-1)", "above_valence_band_eV": {"HSE06": 1.09, "r2SCAN": 0.76, "r2SCAN_in_the_large_cell": 0.76}, "below_conduction_band_in_HSE06_eV": 0.74}], "parts_alone": {"Be_B": {"stable_charges_in_HSE06": [-1], "charge_transition_levels": []}, "v_As": {"stable_charges_in_HSE06": [1, 0, -1], "charge_transition_levels": [{"transition": "(+1/0)", "above_valence_band_eV": {"HSE06": 0.87, "r2SCAN": 0.5, "r2SCAN_in_the_large_cell": 0.49}, "below_conduction_band_in_HSE06_eV": 0.96}, {"transition": "(0/-1)", "above_valence_band_eV": {"HSE06": 1.09, "r2SCAN": 0.77, "r2SCAN_in_the_large_cell": 0.78}, "below_conduction_band_in_HSE06_eV": 0.73}]}}, "states": [{"method": "HSE06, with r²SCAN's change to the finer mesh in its energy", "charge": 1, "stable_for_fermi_levels_eV": null, "net_spin_μB": 1, "structure": "One Be lies on a 4-fold site of B, with 3 As at 2.12 Å. A 4-fold site of As is empty, 2.12 Å from the Be. Its largest moments, in μB, are 0.25 on B, 0.25 on B and 0.25 on B.", "energy_eV": {"HSE06": 4925.47}, "of_which_Kumagai_Oba_correction_eV": 0.011}, {"method": "HSE06, with r²SCAN's change to the finer mesh in its energy", "charge": 0, "stable_for_fermi_levels_eV": [0.0, 1.09], "net_spin_μB": 0, "structure": "One Be lies on a 4-fold site of B, with 3 As at 2.18 Å. A 4-fold site of As is empty, 1.80 Å from the Be.", "energy_eV": {"HSE06": 4925.223}, "of_which_Kumagai_Oba_correction_eV": 0, "nearest_atoms": ["Be 0.52 0.52 -0.52", "B 0.74 -1.76 1.76", "B -1.76 -1.76 -0.74", "B -1.76 0.74 1.76", "As 1.86 -0.57 -1.86", "As -0.57 1.86 -1.86", "As 1.86 1.86 0.57"]}, {"method": "HSE06, with r²SCAN's change to the finer mesh in its energy", "charge": -1, "stable_for_fermi_levels_eV": [1.09, 1.83], "net_spin_μB": 1, "structure": "One Be lies 0.34 Å from a 4-fold site of B, with 3 As at 2.19 to 2.21 Å. A 4-fold site of As is empty, 1.73 Å from the Be. Its largest moments, in μB, are 0.56 on B, 0.47 on B and -0.29 on B.", "energy_eV": {"HSE06": 4926.313}, "of_which_Kumagai_Oba_correction_eV": 0.26, "nearest_atoms": ["Be 0.49 -0.50 0.51", "B -1.69 1.68 0.72", "B -1.74 -0.76 -1.69", "B 0.79 1.76 -1.72", "As -0.55 -1.87 1.86", "As 1.87 0.56 1.86", "As 1.86 -1.86 -0.57"]}, {"method": "HSE06, with r²SCAN's change to the finer mesh in its energy", "charge": -2, "stable_for_fermi_levels_eV": null, "net_spin_μB": 2, "structure": "One B lies between the sites, with 1 B at 1.89 Å, 2 As at 2.17 to 2.27 Å and 1 Be at 2.36 Å. One Be lies 0.49 Å from a 4-fold site of B, with 3 As at 2.22 to 2.31 Å and 1 B at 2.36 Å. A 4-fold site of As is empty, 1.27 Å from the B and 1.61 Å from the Be. A 4-fold site of B is empty, 1.12 Å from the B and 2.92 Å from the Be. The two empty sites are 2.07 Å apart. Those two atoms are 2.36 Å apart. Its largest moments, in μB, are 0.64 on B, 0.40 on B, 0.15 on As, 0.12 on Be and 0.10 on B.", "energy_eV": {"HSE06": 4928.773}, "of_which_Kumagai_Oba_correction_eV": 0.792}], "search": {"charges_tried": [-2, -1, 0, 1, 2, 3, 4], "r2SCAN_relaxations_in_the_small_cell": 369, "r2SCAN_relaxations_in_the_main_cell": 63, "HSE06_relaxations": 7}, "host_crystal": {"lattice": "relaxed in r²SCAN", "primitive_cell_Å": ["2.3919 -2.3919 0.0000", "-2.3919 0.0000 -2.3919", "2.3919 2.3919 0.0000"], "atoms_Å": ["B 0.0000 0.0000 0.0000", "As 1.1960 -1.1960 -1.1960"], "static_permittivity_in_r2SCAN_xx_yy_zz": [9.4, 9.4, 9.4], "supercells": {"small": {"atoms": 64, "nearest_image_Å": 9.6}, "main": {"atoms": 216, "nearest_image_Å": 14.4, "matrix": [[-3, 0, 3], [-3, 0, -3], [-3, -6, -3]], "k_point": [0.23, -0.23, -0.25]}, "large": {"atoms": 512, "nearest_image_Å": 19.1}}}, "notes_on_the_results": {"notes_with_values_in_HSE06_unless_they_name_another_method": ["Be_B–v_As(-1) is metastable: in r²SCAN the same atoms are 0.63 eV lower as another defect, which isn't counted and wasn't itself searched. There: One B lies 0.50 Å from a 4-fold site of As, with 2 B at 1.69 Å and 1 Be at 2.04 Å. One Be lies on a 4-fold site of B, with 1 B at 2.04 Å and 3 As at 2.17 to 2.18 Å. A 4-fold site of B is empty, 2.50 Å from the B and 3.19 Å from the Be. Those two atoms are 2.04 Å apart. Its largest moments, in μB, are 0.31 on As, 0.31 on As, -0.23 on B, 0.20 on As and -0.13 on Be.", "In HSE06, for Fermi levels from 1.06 to 1.83 eV, the atoms of Be_B–v_As are lowest at the charge -2, by up to 0.80 eV, with an atom on or near another's site. That is taken as another defect and isn't counted, so the charges that are given as stable there are only metastable. There: One Be lies on a 4-fold site of As, with 3 B at 1.94 to 1.96 Å. A 4-fold site of B is empty, 2.32 Å from the Be. Its largest moments, in μB, are 0.29 on As, 0.29 on As and 0.29 on As.", "v_As(+1) is metastable: in r²SCAN the same atoms are 1.59 eV lower as another defect, which isn't counted and wasn't itself searched. There: One B lies 0.46 Å from a 4-fold site of As, with 3 B at 1.76 Å. A 4-fold site of B is empty, 2.53 Å from the B.", "v_As(0) is metastable: in r²SCAN the same atoms are 2.08 eV lower as another defect, which isn't counted and wasn't itself searched. There: One B lies 0.46 Å from a 4-fold site of As, with 3 B at 1.74 to 1.76 Å. A 4-fold site of B is empty, 2.53 Å from the B. Its largest moments, in μB, are 0.40 on As and 0.10 on As.", "v_As(-1) is metastable: in r²SCAN the same atoms are 2.59 eV lower as another defect, which isn't counted and wasn't itself searched. There: One B lies 0.46 Å from a 4-fold site of As, with 3 B at 1.75 to 1.76 Å. A 4-fold site of B is empty, 2.53 Å from the B.", "v_As(-1) has another spin within 0.1 eV, so its spin is undecided.", "v_As(-3) has a state in which atoms of the host have left their sites to take the further electrons, which isn't counted. It would lie under the more positive charges for a Fermi level above 1.49 eV."]}, "run_times": ["search of many r²SCAN relaxations, four at a time, in the small cell, 12 runs (63 to 64 atoms): 381 to 3,099 s each on 16 vCPUs (AMD EPYC, Intel Xeon).", "r²SCAN relaxation, in the main cell, 64 runs: 4 to 12 s each on one H100.", "HSE06 band edges, in the primitive cell (2 atoms): 8 s on 32 vCPUs (AMD EPYC).", "r²SCAN band edges, in the primitive cell, 2 runs (2 atoms): 6 to 22 s each on 32 vCPUs (AMD EPYC).", "HSE06 relaxation, in the main cell, 8 runs: 8 to 34 s each on one H100.", "r²SCAN single point, in the main cell on 2×2×2 k-points, 10 runs: 6 to 10 s each on one H100.", "r²SCAN single point, in the main cell, 4 runs: 4 to 6 s each on one H100.", "r²SCAN relaxation, in the large cell, 3 runs: 9 to 18 s each on one H100."]}